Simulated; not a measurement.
{"formula": "Cs2AgBiBr6", "space_group": "Fm-3m", "property": "the electronic and static permittivities, Born charges and optical vibrations at Γ", "method": {"name": "the dielectric response, starting from the crystal as relaxed in PBE", "program": "our DFT code", "run_in": "PBE", "as_run": ["Our DFT code calculated the response to a field and the vibrations at Γ by perturbation theory in PBE, for the relaxed crystal."], "by_quantity": ["birefringence: PBE, of the electrons alone, at long wavelengths; in size", "refractive index: PBE, of the electrons alone, at long wavelengths"], "in_general": "Perturbation theory gives the electronic permittivity and, except in most magnets, the Born charges. Where it can't take the ground state's functional, another stands in. Harmonic vibrations give the ions' part. Against measurements, r²SCAN's electronic permittivity was typically 5% off (HSE06's 2%), at worst 31% high or 66% low, and the top frequency 3%. Across 120 crystals, r²SCAN's static permittivity was typically 4% off below 20, and 21% above. Our DFT code gives the electrons' response and force constants. A repeat uses VASP. Our own scripts take slopes where runs give only forces or Berry phases, impose symmetry and sum rules, find the modes, and apply Gonze and Lee's formulas."}, "notes": ["Our DFT code calculated the response to a field and the vibrations at Γ by perturbation theory in PBE, for the relaxed crystal."], "caution": "Some of these results are doubtful; see the notes after them.", "values": {"electronic_permittivity": 4.89, "static_permittivity": 17.4, "refractive_index": 2.211, "birefringence": 0, "lowest_optical_vibration_at_Γ_in_cm⁻¹": -16, "highest_vibration_at_Γ_without_the_longitudinal_shift_in_cm⁻¹": 160, "highest_vibration_at_Γ_with_the_longitudinal_shift_in_cm⁻¹": 161}, "structure": {"cell": {"a": 11.478}, "sites": [["Cs", "8c", 0.25, 0.25, 0.25], ["Ag", "4a", 0, 0, 0], ["Bi", "4b", 0.5, 0.5, 0.5], ["Br", "24e", 0.2487, 0, 0]], "relaxed_in": "PBE", "starting_structure": "a calculated one from the Materials Project"}, "notes_on_the_results": {"notes": ["Electronic permittivity ε∞, with the ions held: 4.89. Well below the gap and above the vibrations, the mean gives a refractive index of 2.211.", "Born charges in e, as means over directions: Cs +1.34, Ag +1.94, Bi +4.74, Br −1.56 (principal values −3.17, −0.76 and −0.76).", "Static permittivity, with the ions free and the cell held: 17.4. Of the 12.5 that the ions add to the mean, 5.25 comes from the vibration at 29 cm⁻¹ (kinetic energy 75% Cs and 14% Br), 4.30 from that at 48 cm⁻¹ (54% Br and 37% Ag) and 2.67 from that at 126 cm⁻¹ (62% Br and 38% Bi). No mean frequency of the polar vibrations is given, since the lowest vibration came out imaginary.", "Optical vibrations at Γ, without the longitudinal shift, in cm⁻¹: 16i (×3), 29* (×3), 29 (×3), 38 (×3), 48* (×3), 63 (×3), 84* (×3), 118 (×2), 126* (×3), 160. Those marked * are infrared-active. The lowest one's kinetic energy is 100% Br, and the highest one's 100% Br. With the field that a long polar wave brings, the highest frequency in any direction is 161 cm⁻¹, and that vibration's kinetic energy is 65% Br and 32% Bi.", "The lowest frequency is too near zero to tell whether the crystal would distort, since for such a vibration a real one under 20 cm⁻¹ can't be told from an imaginary one."], "on_the_method": {"caveats": ["No mean frequency of the polar vibrations is given, since the lowest vibration came out imaginary.", "The lowest frequency is too near zero to tell whether the crystal would distort, since for such a vibration a real one under 20 cm⁻¹ can't be told from an imaginary one."]}}, "run_times": {"this_calculation": ["Our DFT code, PBE DFPT Γ-point phonons, permittivity and Born charges with their ground state (10 atoms, 4×4×4 k-mesh, 4×4×4 k-mesh for the field's response in a reduced basis): 49 s on 16 vCPUs (AMD EPYC).", "Our DFT code, PBE DFPT Γ-point phonons with their ground state (10 atoms, 6×6×6 k-mesh): 46 s on 16 vCPUs (AMD EPYC).", "Together these used 25 vCPU-minutes."]}}